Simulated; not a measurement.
{"formula": "NiPd2Ag", "space_group": "P4/mmm", "property": "magnetic moments under pressure", "method": {"name": "r²SCAN, from cells of slightly less and more volume with the shape and atoms relaxed, at 0 K", "program": "dft", "known_error": "In our tests of r²SCAN on three strongly magnetic metals, the net moment's fall with pressure was within 12% of the measured one in two of them, but three times too small in YFe₂, and in 29 crystals whose d ln m/d ln V was 1 or more, another meta-GGA found no magnetic order in half, and typically differed by a factor of two in the rest."}, "notes": ["The remaining notes are on the crystal's structure and ground state.", "r²SCAN can give a metal moments that are too large, or that the real one lacks, and can choose the wrong order."], "caution": "Some of these results are doubtful; see the notes after them.", "structure": {"cell": {"a": 2.803, "c": 7.379}, "sites": [["Ni", "1a", 0, 0, 0], ["Pd", "2h", 0.5, 0.5, 0.2208], ["Ag", "1b", 0, 0, 0.5]], "relaxed_in": "r²SCAN", "starting_structure": "a calculated one from the Alexandria database"}, "values": {"log_moment_slope_with_log_volume": 0.5, "hydrostatic_bulk_modulus_GPa": 156}, "ground_state": {"method": "r²SCAN", "program": "dft", "energy_above_hull_meV_per_atom": 28, "magnetic_order": "antiferromagnetic", "kind_of_order_is_decided_in_this_method": false}, "notes_on_the_results": {"notes": ["With 2% less and more volume (steps of 0.02 in ln V), and the shape and atoms relaxed, in the same magnetic order, the pressure changes by +3.29 and −2.94 GPa, which is a bulk modulus of 156 GPa. Each 1% of volume changes a by 0.36% and c by 0.29%.", "The integral of the spin density's size, which is 0.44 μB per atom, changes by −1.05% when squeezed and by +0.96% when stretched, so d ln m/d ln V is 0.50.", "Its elastic constants didn't settle whether the structure is mechanically stable, and these results are for it with its symmetry kept.", "The remaining notes are on the crystal's structure and ground state.", "The magnetic order is undecided, since the lowest states are too close to rank with confidence."]}, "run_times": {"this_property": ["r²SCAN relaxation in a fixed cell, 5 runs (8 atoms, 784 k-points, spin-polarised): from 10 s (1 step) to 26 s (3 steps) on 16 vCPUs, summing to 1.7 min."]}}